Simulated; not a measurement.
{"formula": "Mg7Ga5", "space_group": "C2/m", "property": "plasma frequency and Fermi velocity", "method": {"name": "r²SCAN", "program": "The DFT code and BoltzTraP2 26.3.1", "known_error": "In our tests on 28 metals, its plasma frequencies missed the measured ones by 13% in the median and were mostly too high, most of all in the magnets Fe and FeSn, at 1.7 and 2.6 times the measured."}, "notes": ["BoltzTraP2 interpolated the bands from 15062 irreducible k-points. The sums over the Fermi surface are at 300 K, without spin–orbit coupling. The plasma frequency is Drude's, unscreened. All electrons are taken to have one mean free path λ, which isn't calculated. Correlations that make electrons heavier are left out."], "values": {"plasma_frequency_eV": 6.25, "rms_fermi_velocity_1e5_m_per_s": 9.15, "resistivity_times_mean_free_path_1e-16_ohm_m2": 12.4, "lowest_plasma_frequency_eV": 5.84, "highest_plasma_frequency_eV": 6.55, "resistivity_times_mean_free_path_along_best_axis_1e-16_ohm_m2": 11.6, "resistivity_times_mean_free_path_along_worst_axis_1e-16_ohm_m2": 13.6}, "structure": {"cell": {"a": 14.954, "b": 3.157, "c": 12.015, "beta": 123.72}, "sites": [["Mg", "2a", 0, 0, 0], ["Mg", "4i", 0.1235, 0, 0.7514], ["Mg", "4i", 0.1757, 0, 0.5323], ["Mg", "4i", 0.4383, 0, 0.7382], ["Ga", "2d", 0, 0.5, 0.5], ["Ga", "4i", 0.2042, 0, 0.2239], ["Ga", "4i", 0.3354, 0, 0.0119]], "relaxed_in": "r²SCAN", "starting_structure": "a calculated one from the Alexandria database"}, "ground_state": {"method": "r²SCAN", "program": "dft", "energy_above_hull_meV_per_atom": 104, "magnetic_order": "none"}, "notes_on_the_results": {"notes": ["The plasma frequency is 6.55 eV along b, 6.34 at 14° from the normal to the ab plane and 5.84 at 14° from a, with a root mean square of 6.25. On their own k-mesh, these sums have 0.35 states per eV and atom at the Fermi level.", "The resistivity times λ is 11.6 × 10⁻¹⁶ Ω m² along b, 12.2 at 6° from c and 13.6 at 6° from the normal to the bc plane, with a harmonic mean of 12.4."]}, "run_times": {"this_property": ["r²SCAN single point with band energies, 19 runs (12 atoms, 225 k-points): from 12 s (bands at 111 k-points) to 54 s (bands at 1,803 k-points) on 16 vCPUs (AMD EPYC), summing to 11 min.", "BoltzTraP2, band interpolation and Boltzmann transport, 4 runs (12 atoms): from 9 s (6 bands, 111 irreducible k-points) to 31 s (8 bands, 1,862 irreducible k-points) on 4 vCPUs (AMD EPYC), summing to 72 s.", "BoltzTraP2, band interpolation and Boltzmann transport, 2 runs (12 atoms, 8 bands): 1.8 min (5,408 irreducible k-points) and 15 min (15,062 irreducible k-points) on 32 vCPUs.", "Together these used 12 vCPU-hours."]}}